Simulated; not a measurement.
{"formula": "Y2HfO5", "space_group": "Pnma", "property": "electronic permittivity and Born charges", "method": {"name": "HSE06 perturbation theory, with the ions held, on the structure from r²SCAN", "program": "dft", "known_error": "In our tests of HSE06 on 19 crystals without moments, the electronic permittivity was typically 2% from the measured one, and at worst 35% too low."}, "notes": ["The indices and the reflectance, at normal incidence, hold well below the gap and above the vibrations, and the polarisability is by Clausius and Mossotti's relation. A single permittivity is a mean over directions, and the single index and the reflectance follow from the mean electronic permittivity. The principal indices are listed lowest first, and the birefringence is their spread.", "Tensors have x along a and y in the plane of a and b, and a Born tensor is that of the atom at its site's listed position, with a row for each direction of the field. An element's sites are numbered in the structure's order.", "The structure's stability wasn't tested in HSE06.", "The values leave out spin–orbit coupling.", "The remaining notes are on the crystal's structure and ground state.", "The gap in r²SCAN is typically 20 to 30% too narrow, by our tests."], "caution": "Some of these results are doubtful; see the notes after them.", "values": {"electronic_permittivity": 3.79, "refractive_index": 1.95, "principal_refractive_indices": [1.929, 1.946, 1.965], "birefringence": 0.035, "reflectance_below_the_gap": 0.103, "electronic_polarisability_Å3_per_formula_unit": 12.6, "electronic_permittivity_tensor": [[3.79, 0, 0], [0, 3.86, 0], [0, 0, 3.72]], "born_charges_e": [{"site": "Y1", "mean": 3.77, "tensor": [[3.64, 0, 0.12], [0, 3.96, 0], [0.11, 0, 3.71]]}, {"site": "Y2", "mean": 3.86, "tensor": [[3.72, 0, -0.46], [0, 3.99, 0], [-0.56, 0, 3.89]]}, {"site": "Hf", "mean": 4.89, "tensor": [[5.19, 0, 0.14], [0, 4.94, 0], [0.11, 0, 4.54]]}, {"site": "O1", "mean": -2.4, "tensor": [[-2.42, 0, 0.67], [0, -2.02, 0], [0.64, 0, -2.77]]}, {"site": "O2", "mean": -2.5, "tensor": [[-2.71, 0, -0.34], [0, -2.31, 0], [-0.44, 0, -2.48]]}, {"site": "O3", "mean": -2.51, "tensor": [[-2.72, 0, 0.69], [0, -2.28, 0], [0.62, 0, -2.53]]}, {"site": "O4", "mean": -2.57, "tensor": [[-2.92, 0, -0.1], [0, -2.27, 0], [0.03, 0, -2.52]]}, {"site": "O5", "mean": -2.54, "tensor": [[-1.78, 0, -0.33], [0, -4.02, 0], [-0.38, 0, -1.84]]}]}, "structure": {"cell": {"a": 7.484, "b": 3.73, "c": 15.696}, "sites": [["Y", "4c", 0.0967, 0.25, 0.0887], ["Y", "4c", 0.1374, 0.25, 0.7406], ["Hf", "4c", 0.1266, 0.25, 0.4285], ["O", "4c", 0.3033, 0.25, 0.3309], ["O", "4c", 0.3591, 0.25, 0.5041], ["O", "4c", 0.4077, 0.25, 0.1545], ["O", "4c", 0.3986, 0.25, 0.6795], ["O", "4c", 0.4051, 0.25, 0.9688]], "relaxed_in": "r²SCAN", "starting_structure": "a calculated one from the Materials Project"}, "ground_state": {"method": "r²SCAN", "program": "dft", "energy_above_hull_meV_per_atom": 33, "magnetic_order": "none"}, "notes_on_the_results": {"notes": ["Those differ slightly, which adds to the error of any difference between the runs, and can by itself fail a check.", "The field's k-mesh was a little too coarse. So HSE06's response is corrected by two thirds of the change that r²SCAN shows from that mesh to a converged one, since HSE06's electronic permittivity changed by about that share in our tests. Uncorrected, the mean electronic permittivity is 3.77.", "The remaining notes are on the crystal's structure and ground state.", "Learned potentials relaxed some other structures of this formula and put them higher, and DFT didn't calculate them, so one may still be lower."]}, "run_times": {"this_property": ["HSE06 single point (32 atoms, 8 k-points): 17 s on 16 vCPUs (AMD EPYC).", "HSE06 DFPT permittivity and Born charges with their ground state (32 atoms, 8 k-points): 23 min on 16 vCPUs (AMD EPYC).", "r²SCAN DFPT permittivity and Born charges with their ground state (32 atoms, 8 k-points): 1.7 min on 16 vCPUs (AMD EPYC).", "r²SCAN DFPT permittivity and Born charges with their ground state (32 atoms, 24 k-points, further k-points of its own for the field's response): 29 s on 16 vCPUs (AMD EPYC).", "Together these used 6.8 vCPU-hours."]}}